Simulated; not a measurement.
{"formula": "Ag2CdSnS4", "space_group": "I-42m", "property": "point defect", "of": {"defect": "Li on Cd's site"}, "method": {"name": "HSE06 supercell at one k-point, with the atoms held where r²SCAN+rVV10 left them after a search in PBEsol, and corrected for its size", "program": "VASP 6.6.1, with our DFT code for the band gap and the permittivities, and pydefect 0.10.1 for the correction", "known_error": "Only two deep acceptors' levels were checked, which were 0.06 and 0.13 eV deeper than measured."}, "notes": ["Charges from +1 to −1 were calculated, in a supercell of 48 atoms whose images lie 10.8 Å apart. There, at one mean-value k-point, away from Γ, VASP relaxed six defect structures with PBEsol, and then, with r²SCAN+rVV10, the best at each charge that the defect held. A relaxation stops, often at its first step in the second functional, once it is predicted to gain under 4 meV more in the first or 8 meV in the second, and that gain is counted. One that runs out of steps may have up to 50 meV left. The size correction (after Kumagai and Oba) uses a static permittivity of 9.0 to 10.2 by axis.", "Only the nearest neighbours are listed, so longer bonds may be left out.", "A shallow level's depth isn't the hybrid's own, since the model takes its mass and permittivity from the study in r²SCAN.", "The remaining notes are on the crystal's structure and ground state.", "r²SCAN+rVV10 puts Cu's and Ag's filled d levels too high, so such a compound's gap is typically 0.6 to 1.1 eV too narrow, and can close."], "caution": "Some of these results are doubtful; see the notes after them.", "values": {"host_band_gap_eV": 1.31, "stable_charges": [0, -1], "transition_levels": [{"charges": "0/-1", "above_valence_band_eV": 0.09, "below_conduction_band_eV": 1.22, "kind": "shallow acceptor"}]}, "structure": {"cell": {"a": 5.705, "c": 11.887}, "sites": [["Ag", "4d", 0, 0.5, 0.25], ["Cd", "2a", 0, 0, 0], ["Sn", "2b", 0, 0, 0.5], ["S", "8i", 0.24, 0.24, 0.3784]], "relaxed_in": "r²SCAN+rVV10", "starting_structure": "a calculated one from the Alexandria database"}, "ground_state": {"method": "r²SCAN+rVV10", "program": "our DFT code", "energy_above_hull_meV_per_atom": 13, "magnetic_order": "none"}, "notes_on_the_results": {"notes": ["VASP then ran HSE06 on two of the defect's structures and on the perfect cell, with the atoms held. Those are the states that were stable in r²SCAN or might become so, and the hybrid hasn't tested any other charge. The valence-band top is the perfect cell's highest level, moved by r²SCAN's step from its k-point to the true top, and the gap of 1.3 eV is HSE06's by our DFT code. These values leave out spin–orbit coupling, which narrows the ground state's gap by 0.03 eV.", "As the Fermi level rises through the gap, the defect's charge goes from 0 to −1. (0/−1) is shallow: no deeper state of its hole was found, and a hydrogen-like model with a calculated band mass of 0.66 free-electron masses binds it by roughly 0.093 eV. No positive state was found to be stable in the gap.", "Counting from the valence-band top, the study from r²SCAN+rVV10's energies, in the same gap, has (0/−1) shallow, about 0.093 eV from the valence-band top by a hydrogen-like model.", "At a charge of −1, it has 4 S at 2.48 Å, where Cd had 4 S at 2.55 Å.", "In HSE06 some of the charge is in a band at a charge of 0, so that state is left out.", "These further numbers aren't settled. A state at a charge of 0 isn't counted, since some of the charge is in a band. If it is counted, then by HSE06's own states, at 0 and −1, (0/−1) lies 0.19 eV above the valence-band top. The energy of so spread a hole depends on the cell. At its one k-point, the perfect crystal's highest filled level lies 0.08 eV below the valence-band top, and the hole gains up to 0.11 eV by exchange with itself.", "The remaining notes are on the crystal's structure and ground state.", "Another structure of this formula, one from OQMD in space group Pc, lies 7 meV per atom below the crystal."]}, "run_times": {"this_property": ["Our DFT code, r²SCAN single point, 2 runs (8 atoms): 8 s (75 k-points) and 12 s (200 k-points) on 4 vCPUs (AMD EPYC).", "Our DFT code, r²SCAN single point with band energies, 3 runs (8 atoms): from 11 s (5×5×5 k-mesh, bands at 4 k-points) to 25 s (147 k-points, bands at 70 k-points) on 4 vCPUs (AMD EPYC), summing to 48 s.", "Our DFT code, HSE06 single point with band energies (8 atoms, 75 k-points, bands at 1 k-point): 40 s on 16 vCPUs (AMD EPYC).", "Our DFT code, r²SCAN DFPT Γ-point phonons, permittivity and Born charges with their ground state (8 atoms, 200 k-points, 600-point k-mesh for the density and further k-points of its own for the field's response): 59 s on 16 vCPUs (AMD EPYC).", "pydefect, finite-size charge corrections, 6 runs: 2 to 5 s each on 4 vCPUs (AMD EPYC), summing to 22 s.", "Its runs, timed or not, include those on the perfect crystal, and the semilocal search for the defect's structures."]}}